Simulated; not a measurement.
{"formula": "Sr2La2Cr3MoO12", "space_group": "C2/m", "property": "magnetic ground state among collinear orders", "method": {"name": "r²SCAN+U (U = 1 eV on Cr and 2.7 eV on Mo)", "program": "dft", "known_error": "On oxides and halides with a U in our tests, it told rightly whether a magnet has a net moment or is an antiferromagnet in 158 of 184, missed measured ordered moments by 0.3 μB on average, and gave an order to 10 of 11 that really have none. Its competing phases and elements may have used one too. Put on one zero, their energies agreed within 0.13 meV per atom in nine of ten, but about one magnetic run in fifty ended in another state."}, "notes": ["The moments are spins alone, and a site's is that within a sphere whose radius is about 0.4 of its atom's shortest bond. That holds only a third to three quarters of a 4d or 5d ion's spin.", "A label such as Cr1 counts that element's sites, in the structure's order.", "The gap in r²SCAN+U may be too narrow, but a U on Mo or W can also open a gap in a crystal that is really a metal."], "caution": "Some of these results are doubtful; see the notes after them.", "values": {"magnetic_order": "ferrimagnetic", "kind_of_order_is_decided_in_this_method": true, "net_moment_μB_per_formula_unit": 2.0, "magnetisation_T": 0.098, "site_moments_μB": {"Cr1": -2.36, "Cr2": 2.33, "Mo": -0.47}, "list_of_orders": [{"order": "the ground state's order (spins opposed in all of the Cr1–Cr2 pairs at 3.85 Å, all of the Cr2–Mo pairs at 3.86 Å and all of the Cr1–Cr2 pairs at 3.92 Å)", "energy_meV_per_magnetic_atom": -65}, {"order": "spins opposed in none of the Cr1–Cr2 pairs at 3.85 Å, none of the Cr2–Mo pairs at 3.86 Å and all of the Cr1–Cr2 pairs at 3.92 Å", "energy_meV_per_magnetic_atom": -63}, {"order": "spins opposed in all of the Cr1–Cr2 pairs at 3.85 Å, half of the Cr2–Mo pairs at 3.86 Å and all of the Cr1–Cr2 pairs at 3.92 Å", "energy_meV_per_magnetic_atom": -56}, {"order": "Cr opposed to Mo (spins opposed in none of the Cr1–Cr2 pairs at 3.85 Å, all of the Cr2–Mo pairs at 3.86 Å and none of the Cr1–Cr2 pairs at 3.92 Å)", "energy_meV_per_magnetic_atom": -25}, {"order": "parallel spins", "energy_meV_per_magnetic_atom": 0}]}, "structure": {"cell": {"a": 9.51, "b": 5.531, "c": 9.539, "beta": 108.16}, "sites": [["Sr", "4i", 0.1213, 0, 0.3649], ["La", "4i", 0.3765, 0, 0.1199], ["Cr", "2a", 0, 0, 0], ["Cr", "4i", 0.2516, 0, 0.7529], ["Mo", "2d", 0, 0.5, 0.5], ["O", "4i", 0.1584, 0, 0.9074], ["O", "4i", 0.352, 0, 0.5952], ["O", "8j", 0.1059, 0.2566, 0.1371], ["O", "8j", 0.1128, 0.2545, 0.6454]], "relaxed_in": "r²SCAN+U (U = 1 eV on Cr and 2.7 eV on Mo)", "starting_structure": "a calculated one from the Materials Project"}, "ground_state": {"method": "r²SCAN+U", "program": "dft", "energy_above_hull_meV_per_atom": 6}, "notes_on_the_results": {"notes": ["By their coarse meshes of k-points, the list's energies can be several meV off.", "Spins are opposed in all of the Cr1–Cr2 pairs at 3.85 Å and in all of the Cr2–Mo pairs at 3.87 Å. The pairs that O bridges at over 140° are Cr–O–Cr at 3.85 Å (159°) and 3.91 Å (165°), all opposed; and Cr–O–Mo at 3.87 Å (162°) and 3.95 Å (166°), all opposed.", "This is the lowest state found from 21 collinear starts. The list's distances and energies, per Cr or Mo atom, are from rougher runs with fewer k-points, on the structure relaxed from parallel spins. With the two compared states relaxed and with the full k-points, this state lies 68 meV per Cr or Mo atom below parallel spins. The list leaves out further states, from −49 up.", "The electrons with a U may settle in several states, and this is the lowest that a search found in this cell."]}}